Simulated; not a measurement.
{"property": "capture of carriers at a defect's level", "host": "anatase TiO₂", "formula": "TiO2", "space_group": "I4_1/amd", "defect": "Ni on a site of Ti", "symbol": "Ni_Ti", "level": "(+2/+1)", "series": ["Capture at the levels of Ni_Ti in anatase TiO₂", "Capture at the (+2/+1) level of Ni_Ti in anatase TiO₂, alone and with a neighbouring defect", "Capture at the (+2/+1) level of defects on a site of Ti in anatase TiO₂", "Capture at the (+2/+1) level of Ni on a cation's site, in several hosts"], "method": "Every value is calculated by DFT, and not measured, in our plane-wave PAW DFT code. Each is under its method's name: the screened hybrid HSE06; DD-r²SCAN, which is r²SCAN with a share of 1/ε∞ = 0.166 of unscreened exact exchange; the middle-range hybrid HISS; or plain r²SCAN, whose gap is too narrow. The cell has 162 sites, on r²SCAN's lattice, with one mean-value k-point and smooth cutoffs centred on 510 eV (HSE06 and HISS) and 540 eV (DD-r²SCAN and r²SCAN). Each charge's start came from a search of many sites, shapes and spins in r²SCAN and HSE06. HSE06 relaxed those starts. To find two states that a downhill path joins, one charge's structure is then given the other charge and relaxed. Each method relaxed both states at those spins, and followed each along the line through the minima, with closed shells kept unpolarised. Lower electronic states were searched for at both minima's structures, and not at the other points. The points take a looser SCF tolerance than the default, which moved a test's energy by under 0.2 meV. Where the carrier leaves its orbital on the defect, the difference of the two curves is extended as a straight line. Levels have Kumagai and Oba's correction (Phys. Rev. B 89, 195205), and count from that method's own band edges. The ions beyond the cell are added, as a second vibration that a point charge displaces, to the relaxation energies, Huang–Rhys factors, light, barriers and cross-sections. Cross-sections follow Alkauskas, Yan and Van de Walle (Phys. Rev. B 90, 075202), on each method's anharmonic curves. All take HSE06's electron–phonon coupling with the bands within 26 meV of the edge, uncorrected for the cell's charge, and a point charge's Sommerfeld factor at HSE06's harmonic mean mass. That analysis is by our own code. There is no spin–orbit coupling, dispersion term, vibrational entropy or narrowing of the gap by vibrations.", "lab_check": {"result": "This kind missed most of the marks that were set before it was compared with measurements. Only its levels passed. The figures are HSE06's, mostly for Si, Ge and GaN, and no gate oxide or silicon nitride was checked.", "levels": "Passed in HSE06 and DD-r²SCAN, and missed in the other two. 55 of 57 were found, and missed by 0.13 eV on average (10% of the gap), and by up to 0.67. DD-r²SCAN's missed by 0.13, HISS's by 0.18 and r²SCAN's by 0.28. Differences within a host missed by 0.14 eV, which is 90% of their mean size, though those over 0.2 eV had the right sign in 93% of pairs. The only three in oxides (Ga₂O₃ and ZnO) were all about 0.4 eV too shallow (34 to 71% of their depth). HSE06's gaps of GaN and AlN are 8% too narrow, and the other hybrids' 5 to 16% too wide. Oxides' gaps may be further off.", "relaxation_energies": "Missed. 20 were too large by 0.17 eV on average (53% of the measured mean), as an offset and not a factor, and the other hybrids' were larger still. In GaN about 0.07 eV of that comes from how the measured ones are defined. Changes within a host were good to 28%, and those over 0.1 eV had the right sign in 96% of pairs. Ten phonon energies were 37% too low, largely as they leave out the ions beyond the cell.", "light": "Missed. All 16 energies were too low, by 0.45 eV on average (17%; DD-r²SCAN's missed by 12% and HISS's by 11%) and by up to 1.3 in ZnO, though changes over 0.2 eV within a host all had the right sign. Ten widths in GaN were within 11% on average, but their order was unreliable.", "cross_sections": "Missed badly. 30 of 44 got a value. The 16 that release under three times their relaxation energy were off by a median factor of 10, and by up to 10⁵. The other 14 were off by a median factor of about 6,000, and by up to 10¹⁰ or more, nearly all too low, as were all 7 at attractive centres.", "barriers": "Missed. The cross-sections' own had a value for only 11, which missed by 0.02 eV on average, or as much as their size. Of the 16 classical barriers on the curves, 8 were under 0.1 eV, and the rest were 0.12 to 2.3 eV. So a high barrier or a small cross-section here doesn't show that the real capture is slow."}, "known_error": "A random sample, of 69 levels of 25 defects, was repeated in HSE06 in a cell about twice as large, at one k-point. In gaps over 2 eV the levels moved by 0.3% of the gap on average, the relaxation energies by 1.5% of their mean and the barriers by 5% of theirs. In narrower gaps those were 1.3%, 7% and 27%, the last mostly in a few cases. Cross-sections typically moved under twofold, but at worst by over 10⁵ (in Ge). By the later, fuller set of those repeats, about one in nine distances between the minima, and one in seven Huang–Rhys factors, moved by 10% or more. Searching 26 crossings in all coordinates changed their barriers by about 20% of their mean, and lowered 5 by over 0.1 eV. In a small cell, VASP's HSE06 repeated 172 sums of the two relaxation energies to 0.3% of their mean in the wider gaps, and to 0.5% in the narrower. In one more it ended in another electronic state, and was 55% higher. A barrier that rests on an extended curve is rough. Searching 47 defects again, with three times the random moves, found a state that was over 0.1 eV lower at 5 of their 154 stable charges (3%), all in oxides.", "definitions": "Q is the mass-weighted distance along the straight line from the higher charge's minimum (x = 0) to the lower's (x = 1). A charge's relaxation energy is its energy at the other's structure above its own minimum. Its phonon energy is from the cell's curvature along Q about that minimum, and its Huang–Rhys factor counts the phonons in its relaxation. A barrier on the curves is the least classical energy at which the two states meet, with the carrier at its band's edge. Tunnelling or a crossing off the line can make a real activation energy far lower, and a repulsive centre's field adds to it. Marcus's is (released − λ)²/4λ, for the mean relaxation energy λ, where the two are within twofold. A capture is inverted if it releases more than the final charge's relaxation energy. Light's energies are vertical ones, between the level and that band's edge. They're given where they lie in the gap and both charges keep the carrier on the defect, and don't show that it glows. A width is at half height, for a Gaussian. It takes one vibration along the line for all those in the cell, and so is narrower than they would give wherever soft and stiff ones both take part. A cross-section is for direct capture by many phonons alone, into one final structure, and is the coefficient over √(3kT/m), with the density-of-states mass. It leaves out capture through excited or hydrogen-like states, other vibrations, Auger capture and light, so a real one can be far larger. The carrier is taken to be in its band, though many oxides trap holes by themselves. A host's atom between the sites, with an empty site beside it, has sometimes just swung aside by about 1 Å, with its bonds whole. A small v is a vacancy.", "notes_with_values_in_HSE06_unless_they_name_another_method": ["In this host HSE06 traps a hole with no defect, about 0.51 eV from its band's edge. So a defect binds one only by as much as its level is deeper than that.", "Some of these results are doubtful; see the notes after them."], "band_gap_eV": {"HSE06": 3.68, "DD-r²SCAN": 3.97, "HISS": 4.47, "r²SCAN": 2.52}, "level_above_valence_band_eV": {"HSE06": 0.61, "DD-r²SCAN": 0.81, "HISS": 1.16, "r²SCAN": -0.02}, "distance_between_the_minima_u½Å": {"HSE06": 2.45, "DD-r²SCAN": 2.44, "HISS": 2.5, "r²SCAN": 2.11}, "longest_move_of_an_atom_Å": {"HSE06": 0.26, "DD-r²SCAN": 0.26, "HISS": 0.26, "r²SCAN": 0.21}, "part_of_each_relaxation_energy_from_ions_beyond_the_cell_eV": 0.24, "states": [{"charge": 2, "net_spin_μB": 2, "structure_in_HSE06": "One Ni lies on a 6-fold site of Ti, with 6 O at 1.84 to 1.86 Å.", "relaxation_is_a_rough_one_from_an_extended_curve_in": "HSE06, DD-r²SCAN and r²SCAN", "relaxation_energy_eV": {"HSE06": 1.13, "DD-r²SCAN": 1.17, "HISS": 1.4, "r²SCAN": 0.69}, "phonon_energy_meV": {"HSE06": 35, "DD-r²SCAN": 35, "HISS": 37, "r²SCAN": 32}, "Huang_Rhys_factor": {"HSE06": 28.0, "DD-r²SCAN": 29.0, "HISS": 34.0, "r²SCAN": 16.0}}, {"charge": 1, "net_spin_μB": 1, "structure_in_HSE06": "One Ni lies on a 6-fold site of Ti, with 6 O at 1.84 to 1.88 Å.", "relaxation_energy_eV": {"HSE06": 1.19, "DD-r²SCAN": 1.21, "HISS": 1.36, "r²SCAN": 0.86}, "phonon_energy_meV": {"HSE06": 44, "DD-r²SCAN": 44, "HISS": 46, "r²SCAN": 43}, "Huang_Rhys_factor": {"HSE06": 24.0, "DD-r²SCAN": 24.0, "HISS": 27.0, "r²SCAN": 17.0}}], "electron_capture": {"reaction": "Ni_Ti(+2) + e⁻ → Ni_Ti(+1)", "centre": "attractive", "energy_released_eV": {"HSE06": 3.07, "DD-r²SCAN": 3.16, "HISS": 3.31, "r²SCAN": 2.55}, "barrier_rests_on_an_extended_curve_in": "HSE06, DD-r²SCAN and HISS", "barrier_on_the_curves_eV": {"HSE06": "0.7 to 1.1, by where the extension begins", "r²SCAN": "not found, as the level stops moving"}, "Marcus's_barrier_eV": {"HSE06": 0.78, "DD-r²SCAN": 0.82, "HISS": 0.68, "r²SCAN": 1.02}, "emitted_light_eV": {"HSE06": 1.88, "DD-r²SCAN": 1.95, "HISS": 1.95, "r²SCAN": 1.69}, "its_width_at_0_K_eV": {"HSE06": 0.49, "DD-r²SCAN": 0.52, "HISS": 0.56, "r²SCAN": 0.43}, "doubts_on_the_cross_section": "The coupling along the line is very weak, as it is where symmetry forbids it, so other vibrations, or a band just past the edge, may carry the capture. An attractive centre often captures much faster through its hydrogen-like states.", "direct_multiphonon_cross_section_at_300_K_cm²": {"DD-r²SCAN": "under 1e-24", "HISS": 2e-24}, "in_HSE06": {"coupling_eV_per_u½Å": 0.0022, "coupling_taken_at": "Ni_Ti(+2)", "Sommerfeld_factor_at_300_K": 5.4}}, "hole_capture": {"reaction": "Ni_Ti(+1) + h⁺ → Ni_Ti(+2)", "centre": "repulsive", "energy_released_eV": {"HSE06": 0.61, "DD-r²SCAN": 0.81, "HISS": 1.16, "r²SCAN": -0.02}, "barrier_rests_on_an_extended_curve_in": "HSE06, DD-r²SCAN and r²SCAN", "barrier_on_the_curves_eV": {"HSE06": 0.07, "DD-r²SCAN": 0.03, "HISS": 0.01}, "Marcus's_barrier_eV": {"HSE06": 0.07, "DD-r²SCAN": 0.03, "HISS": 0.01, "r²SCAN": 0.2}, "absorbed_light_that_frees_the_carrier_eV": {"HSE06": 1.8, "DD-r²SCAN": 2.02, "HISS": 2.52, "r²SCAN": 0.83}, "direct_multiphonon_cross_section_at_300_K_cm²": {"HSE06": 1.9e-17, "DD-r²SCAN": 7.4e-17, "HISS": 1.4e-16, "r²SCAN": 4.7e-20}, "its_range_among_the_hybrids_in_decades": 0.9, "in_HSE06": {"coupling_eV_per_u½Å": 0.0097, "coupling_taken_at": "Ni_Ti(+2)", "Sommerfeld_factor_at_300_K": 0.14, "coefficient_at_300_K_cm³_per_s": 1.8e-10, "cross_section_cm²": {"150 K": 7.3e-18, "450 K": 3.1e-17}, "its_activation_energy_near_300_K_eV": 0.04}}, "agreement_between_methods": {"the_level_lies": {"in the gap's lower half": "HSE06, DD-r²SCAN and HISS", "outside the gap": "r²SCAN"}, "the_lower_barrier_on_the_curves_is": {"the hole's": "DD-r²SCAN and HISS"}, "the_electron's_capture_is": {"inverted": "HSE06, DD-r²SCAN, HISS and r²SCAN"}, "the_hole's_capture_is": {"not inverted": "HSE06, DD-r²SCAN, HISS and r²SCAN"}, "range_of_λ_among_the_hybrids_as_percent_of_its_mean": 17}, "atoms_in_HSE06": {"orbital_that_takes_the_carrier": "By Löwdin's projections at x = 0.5 and one k-point, which can make like atoms differ, it has 72% on O1 (mostly p), and 2% on the half of the atoms that is furthest from the defect.", "bonds_and_near_distances_that_change_most_Å_from_+2_to_+1": ["Ti1–O1 2.369 → 1.991", "Ti2–O1 2.165 → 1.954", "Ti2–O15 1.806 → 1.945", "O14–Ti1 1.863 → 1.995", "O11–Ti3 2.067 → 1.974", "Ti4–O16 1.884 → 1.957"], "columns": "atom | place at x = 0, in Å from the defect's middle | move to x = 1, in Å | moments at x = 0 and 1, in μB | Bader charges likewise", "nearest_atoms": ["Ni1 | 0.00 0.00 0.00 | -0.04 -0.01 0.04 | 0.05 0.00 | 1.66 1.66", "O1 | -1.83 0.00 0.12 | -0.05 0.06 0.24 | 0.87 0.03 | -0.64 -1.10", "O2 | 0.00 1.83 -0.12 | -0.04 -0.01 0.04 | 0.87 0.87 | -0.64 -0.64", "O3 | -0.05 -1.80 -0.38 | 0.00 -0.01 0.01 | 0.01 -0.01 | -1.08 -1.10", "O4 | 1.80 0.05 0.38 | 0.00 0.01 -0.02 | 0.01 0.03 | -1.08 -1.10", "O5 | 0.04 0.10 -1.85 | -0.08 0.00 0.02 | 0.01 0.01 | -1.08 -1.10", "O6 | -0.10 -0.04 1.85 | 0.06 -0.03 0.03 | 0.01 0.00 | -1.08 -1.07", "Ti1 | -1.94 0.03 2.48 | 0.01 0.01 -0.13 | 0.00 0.00 | 2.43 2.45", "O7 | 1.85 -1.83 -2.80 | -0.01 0.01 0.01 | 0.00 0.00 | -1.22 -1.22", "O8 | -1.92 -1.80 -2.80 | -0.01 -0.03 0.00 | 0.00 0.00 | -1.22 -1.22", "O9 | -11.36 0.07 1.98 | 0.00 -0.02 0.00 | 0.00 0.00 | -1.22 -1.23", "O10 | -1.94 1.90 -2.81 | -0.01 0.03 0.00 | 0.00 0.00 | -1.23 -1.23", "Ti2 | -3.99 0.03 -0.07 | 0.19 0.01 0.02 | 0.00 0.00 | 2.43 2.45", "O11 | -3.74 0.05 1.87 | -0.04 0.00 0.06 | 0.01 0.00 | -1.23 -1.22", "O12 | -3.77 -1.84 -0.42 | -0.05 -0.02 -0.01 | 0.03 0.00 | -1.22 -1.22", "O13 | -3.75 1.90 -0.42 | -0.08 0.03 -0.01 | 0.03 0.00 | -1.22 -1.22", "O14 | -1.94 0.04 4.34 | 0.02 0.01 0.00 | 0.00 0.00 | -1.20 -1.22", "O15 | -5.74 0.04 0.39 | 0.04 0.00 0.01 | 0.00 0.00 | -1.20 -1.22", "O16 | -9.49 0.06 0.41 | 0.01 0.00 0.00 | 0.00 0.00 | -1.21 -1.22", "Ti3 | -5.73 0.05 2.42 | 0.03 0.00 -0.04 | 0.00 0.00 | 2.45 2.45", "Ti4 | -7.66 0.04 -0.03 | 0.09 0.00 0.02 | 0.00 0.00 | 2.46 2.46"], "about_those_places": "The cell is periodic, and some of these atoms lie nearer to each other, or to the defect's middle, by their images in the next cell than by these places."}, "curves_in_HSE06": {"columns": "x | Q in u½Å | the cell's energy in eV above its own minimum, of Ni_Ti(+2) | of Ni_Ti(+1). Brackets mark a point that the curve leaves out, as one charge's electrons are changing their state there or before it, and a dash one that wasn't obtained.", "points": ["-1.66 | -4.07 | 2.633 | –", "-1.25 | -3.07 | 1.424 | –", "-0.84 | -2.04 | 0.610 | –", "-0.40 | -0.98 | 0.137 | (1.256)", "0.00 | 0.00 | 0.000 | 0.946", "0.25 | 0.61 | 0.054 | 0.588", "0.50 | 1.22 | 0.220 | 0.286", "0.75 | 1.84 | 0.496 | 0.078", "1.00 | 2.45 | (0.716) | 0.000", "1.34 | 3.28 | (0.904) | 0.187", "1.60 | 3.91 | – | 0.641", "1.85 | 4.52 | – | 1.446", "2.08 | 5.09 | – | 2.655"]}, "host_crystal": {"primitive_cell_Å": ["-3.7775 0.0000 0.0000", "0.0000 -3.7775 0.0000", "1.8888 1.8888 4.7904"], "supercell_matrix": [[2, -1, 2], [1, -2, -2], [4, 1, 1]], "nearest_image_Å": 12.8, "means_over_directions_in_r²SCAN": {"optical_permittivity": 6.02, "static_permittivity": 47.8, "mean_longitudinal_optical_phonon_meV": 100}, "masses_of_one_band_and_valley_in_HSE06": {"electron": {"density_of_states": 0.86, "harmonic_mean": 0.61}, "hole": {"density_of_states": 1.5, "harmonic_mean": 1.4}}}, "notes_on_the_results": {"notes_with_values_in_HSE06_unless_they_name_another_method": ["The search for starts, in HSE06 or r²SCAN, met a state well under its own lowest Ni_Ti(+2), at this charge or another, in which the host had rearranged further or another defect had formed. That state wasn't taken as a start.", "The search for starts, in HSE06 or r²SCAN, met a state well under its own lowest Ni_Ti(+1), at this charge or another, in which the host had rearranged further or another defect had formed. That state wasn't taken as a start.", "In r²SCAN the level lies outside the gap, so one of the two charges would give up its carrier to a band.", "In r²SCAN the level stops moving along the line before it reaches the conduction band. An excited state, which an extended curve may follow, or other motions could still take it there, so this doesn't show that electrons are captured slowly.", "In r²SCAN the carrier moves to other atoms on the way to the conduction band, and the curves follow it. Its first orbital might still reach the band.", "With no defect, this host traps two holes in HSE06 as an O–O bond, and this level is little deeper than that, if at all. "]}, "run_times": ["HSE06 relaxation and search for lower electronic states in our DFT code, 3 runs (162 atoms): 52 to 89 s each on one H100.", "HSE06 in our DFT code: both charges' relaxations, the points of both curves, and the searches for lower electronic states (162 atoms): 480 s on one H100.", "HSE06 relaxation of the perfect supercell, and band edges in the primitive cell, in our DFT code (162 atoms): 15 s on one H100.", "HSE06 electron–phonon couplings with the band edges in our DFT code (162 atoms): 130 s on one H100.", "DD-r²SCAN in our DFT code: both charges' relaxations, the points of both curves, and the searches for lower electronic states (162 atoms): 624 s on one H100.", "DD-r²SCAN relaxation of the perfect supercell, and band edges in the primitive cell, in our DFT code (162 atoms): 18 s on one H100.", "HISS in our DFT code: both charges' relaxations, the points of both curves, and the searches for lower electronic states (162 atoms): 767 s on one H100.", "HISS relaxation of the perfect supercell, and band edges in the primitive cell, in our DFT code (162 atoms): 43 s on one H100.", "r²SCAN in our DFT code: both charges' relaxations, the points of both curves, and the searches for lower electronic states (162 atoms): 1,849 s on 32 vCPUs (AMD EPYC 9755).", "r²SCAN relaxation of the perfect supercell, and band edges in the primitive cell, in our DFT code (162 atoms): 27 s on 32 vCPUs (AMD EPYC 9755)."]}